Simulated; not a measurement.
{"formula": "RbPbVS4", "space_group": "P2_1/m", "property": "Bader charges", "method": {"name": "r²SCAN+rVV10, with Bader's analysis of the density", "program": "our DFT code", "known_error": "In our tests on over 100 crystals, our DFT code's and VASP's mean charges of an element differed by 0.01 e in the median, and by about 0.3 e at most, in perchlorates, where our DFT code's match a calculation with all the electrons."}, "notes": ["Sites are numbered by element in the order of the structure's list, and are given only where an element's atoms differ by 0.05 e or more.", "A Bader charge is not an oxidation state: in a salt it's usually smaller, and in an alloy it also counts how the atoms share the space.", "Our own script averages the atoms' charges, and gives any maximum of the density on a bond between two like atoms of a non-metal or metalloid to those atoms.", "The values leave out spin–orbit coupling."], "caution": "The crystal's structure or ground state is in some doubt; see the notes after the results.", "values": {"mean_charges_e": {"Rb": 0.84, "Pb": 1.16, "V": 1.6, "S": -0.9}, "charges_of_unlike_sites_e": {"S1": -0.94, "S2": -0.89, "S3": -0.89}, "mean_basin_volumes_Å3": {"Rb": 27.9, "Pb": 23.8, "V": 9.5, "S": 32.3}}, "structure": {"cell": {"a": 6.739, "b": 6.76, "c": 8.775, "beta": 107.63}, "sites": [["Rb", "2e", 0.2185, 0.25, 0.4297], ["Pb", "2e", 0.2506, 0.25, 0.9443], ["V", "2e", 0.6984, 0.25, 0.8128], ["S", "2e", 0.8915, 0.25, 0.6576], ["S", "2e", 0.8904, 0.25, 0.0574], ["S", "4f", 0.5046, 0.4988, 0.2261]], "relaxed_in": "r²SCAN+rVV10", "starting_structure": "a calculated one from the Alexandria database"}, "ground_state": {"method": "r²SCAN+rVV10", "program": "our DFT code", "energy_above_hull_meV_per_atom": 0, "magnetic_order": "none"}, "notes_on_the_results": {"notes": ["The remaining notes are on the crystal's structure and ground state.", "Spin–orbit coupling narrows the gap in r²SCAN+rVV10 little, if at all. In our tests on such compounds of Pb, Bi or Po, that gap was typically 20 to 30% narrower than HSE06's, which may itself be too wide."]}, "run_times": {"this_property": ["Our DFT code, r²SCAN+rVV10 single point with Bader charges (14 atoms, 96 k-points): 18 s on 16 vCPUs (Intel Xeon)."]}}